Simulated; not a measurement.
{"formula": "BaGa4Se7", "space_group": "Pc", "property": "the gap, split-off energies, and Rashba and valley splittings of an insulator", "method": {"name": "a study of the band edges with spin–orbit coupling, starting from the crystal as relaxed in r²SCAN+rVV10", "program": "dft", "settings": {"functional": "r2SCAN"}, "run_in": "r²SCAN with spin–orbit coupling", "as_run": ["The DFT code calculated the crystal again in r²SCAN with spin–orbit coupling, self-consistently and with no atom moved."], "in_general": "The DFT code finds the band edges self-consistently with spin–orbit coupling, on the ground state's structure. A Rashba or other linear coefficient is half the slope at which the spins' branches part, from where time reversal joins them. In r²SCAN, split-off energies lie typically 5% under the measurements in Carrier and Wei (arXiv:cond-mat/0403409). One giant Rashba splitting matches Sakano's photoemission (arXiv:1205.3005). The gaps are too narrow. The DFT code gives the levels and spins. Our own scripts take their differences and slopes, and take the crystal field out of a split-off energy by Hopfield's model."}, "notes": ["The DFT code calculated the crystal again in r²SCAN with spin–orbit coupling, self-consistently and with no atom moved."], "caution": "Some of these results are doubtful; see the notes after them.", "values": {"band_gap_with_spin–orbit_coupling_in_r²SCAN_in_eV": 2.06, "split-off_energy_of_the_valence_edge_in_r²SCAN_in_eV": null, "spin_splitting_at_the_valence_edge_in_r²SCAN_in_meV": 6, "linear_coefficient_of_the_valence_edge's_spin_splitting_in_r²SCAN_in_eV_Å": 0.16, "share_of_Rashba's_pattern_in_the_valence_edge's_spins_in_r²SCAN_in_%": 24, "share_of_the_valence_edge's_spins_on_one_axis_in_r²SCAN_in_%": 93, "overall_share_of_the_valence_edge's_spins_on_one_axis_in_r²SCAN_in_%": 92, "split-off_energy_of_the_conduction_edge_in_r²SCAN_in_eV": null, "spin_splitting_at_the_conduction_edge_in_r²SCAN_in_meV": 0, "linear_coefficient_of_the_conduction_edge's_spin_splitting_in_r²SCAN_in_eV_Å": 0.1, "share_of_Rashba's_pattern_in_the_conduction_edge's_spins_in_r²SCAN_in_%": 94, "share_of_the_conduction_edge's_spins_on_one_axis_in_r²SCAN_in_%": 72, "overall_share_of_the_conduction_edge's_spins_on_one_axis_in_r²SCAN_in_%": 72, "valley_splitting_of_the_valence_edge_in_r²SCAN_in_meV": 0}, "structure": {"cell": {"a": 7.648, "b": 6.523, "c": 14.711, "beta": 121.09}, "sites": [["Ba", "2a", 0, 0.1457, 0], ["Ga", "2a", 0.0737, 0.3431, 0.3194], ["Ga", "2a", 0.3287, 0.1359, 0.8219], ["Ga", "2a", 0.558, 0.3351, 0.3059], ["Ga", "2a", 0.5669, 0.4896, 0.0471], ["Se", "2a", 0.2387, 0.3928, 0.5048], ["Se", "2a", 0.2366, 0.481, 0.7373], ["Se", "2a", 0.4673, 0.0097, 0.2231], ["Se", "2a", 0.5622, 0.1339, 0.0082], ["Se", "2a", 0.7492, 0.4696, 0.7429], ["Se", "2a", 0.7826, 0.3514, 0.4929], ["Se", "2a", 0.9968, 0.0041, 0.7672]], "relaxed_in": "r²SCAN+rVV10", "starting_structure": "a measured one from the Crystallography Open Database"}, "notes_on_the_results": {"notes": ["Band gap with the coupling: 2.06 eV, indirect, from a point near k = (0, 0.02, 0) to Γ, against 2.14 eV without it. At the conduction edge's k-point the direct gap is only 1.5 meV wider. Here k is in the reciprocal axes of the conventional cell.", "Without the coupling, the valence edge at Γ has three levels within 162 meV. With it, the second pair of levels there lies 126 meV lower than the first, and the third 207 meV lower. The closest fit to one threefold level has a split-off energy of 100 meV. That doesn't count as a value, since without the coupling another level lies only 61 meV beyond them, and may be among those pairs.", "Without the coupling, the conduction edge isn't a threefold level that lies clear of the other bands, so it gets no split-off energy.", "Spins at the valence edge: the band's two branches lie 6.0 meV apart. The edge lies 0.020 Å⁻¹ from Γ, where time reversal makes them meet, and 1.5 meV higher than the band there. Near Γ they part by 2αk, with a linear coefficient α of 0.16 eV Å along [0 1 0] and next to nothing across it. The spins keep mostly to one axis, along [3 0 2]. Their component along it makes up 93% of their squared length, with each direction of k weighted by its splitting squared. Rashba's pattern makes up 24% of the spins' squared length, with the same weights.", "Spins at the conduction edge: the band's two branches lie within 1 meV of each other. Near Γ they part by 2αk, with a linear coefficient α of 0.10 eV Å roughly along [1 0 0], 0.07 along [0 1 0], and next to nothing at right angles to both. The spins circle round the point at right angles to k, in Rashba's pattern. Their component along any one axis makes up at most 72% of their squared length, with each direction of k weighted by its splitting squared. Rashba's pattern makes up 94% of the spins' squared length, with the same weights."]}, "run_times": {"this_calculation": ["r²SCAN single point (24 atoms, 18 k-points): 35 s on 4 vCPUs (Intel Xeon).", "r²SCAN single point (24 atoms, 64 k-points): 21 s on 16 vCPUs (AMD EPYC).", "r²SCAN single point with band energies, 2 runs (24 atoms, 18 k-points): 18 s (bands at 13 k-points) and 41 s (bands at 55 k-points) on 16 vCPUs (AMD EPYC).", "r²SCAN+SOC single point with band energies (24 atoms, 18 k-points, with a search for the band edges over many further k-points): 14 min on 16 vCPUs (Intel Xeon).", "Together these used 4.1 vCPU-hours."]}}